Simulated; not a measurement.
{"formula": "PtSnGe", "space_group": "F-43m", "property": "orbital make-up of the electronic states", "method": {"name": "r²SCAN, with Löwdin's projections of the states", "program": "our DFT code", "known_error": "In our tests on 61 crystals, our DFT code and VASP agreed within 0.05 eV on a centre and 1 point on a share nine times in ten, but another choice of orbitals often changes a share by 10 to 60% of itself, and typically moves a centre by 0.1 eV, or by 0.3 for an early metal's d and 0.7 for a metal's p."}, "notes": ["Our DFT code projects the states on free atoms' orbitals, made orthogonal by Löwdin's method, and our own script averages over energy, so counts and shares are approximate.", "A shell's centre is the mean energy of the middle 80% of its filled states, over all its element's atoms, and its marks are the means around their 10% and 90% points. Its count includes its share of the bonds, so a formally empty shell has one too.", "Energies are from the Fermi level, and states are counted down to −12 eV, or −17 for Sn 5s, Sn 5p, Ge 4s and Ge 4p. A shell may have gaps between its marks, so its centre is a mean and needn't be a level. Weight in a distant band can pull a mark far out, and the centre too.", "Densities of states are of both spins, and are converged to about 5%, except beside narrow peaks and in dips. Those at the Fermi level are averaged over about 0.1 eV, so beside a steep edge they take in its tail.", "The rest of the states lies in shells that aren't named, such as most elements' outer s, or in no orbital, as between the atoms. Most metals' empty p shells aren't projected on, so their neighbours' counts and shares take in part of that weight.", "These states are calculated without spin–orbit coupling, which would split Pt 5d and Sn 5p."], "structure": {"cell": {"a": 6.267}, "sites": [["Pt", "4a", 0, 0, 0], ["Sn", "4c", 0.25, 0.25, 0.25], ["Ge", "4d", 0.75, 0.75, 0.75]], "relaxed_in": "r²SCAN", "starting_structure": "a calculated one from the Alexandria database"}, "values": {"filled_shells": {"Pt 5d": {"electrons_per_atom": 9.0, "centre_eV": -4.27, "lower_mark_eV": -6.3, "upper_mark_eV": -2.5}, "Sn 5s": {"electrons_per_atom": 1.4, "centre_eV": -7.81, "lower_mark_eV": -11.0, "upper_mark_eV": -1.9}, "Sn 5p": {"electrons_per_atom": 2.4, "centre_eV": -4.37, "lower_mark_eV": -9.4, "upper_mark_eV": -1.0}, "Ge 4s": {"electrons_per_atom": 1.6, "centre_eV": -8.6, "lower_mark_eV": -11.3, "upper_mark_eV": -2.2}, "Ge 4p": {"electrons_per_atom": 2.6, "centre_eV": -4.12, "lower_mark_eV": -8.3, "upper_mark_eV": -0.9}}, "states_at_the_fermi_level_per_eV_per_atom": 0.33, "mean_states_per_eV_per_atom_in_ranges_from_the_fermi_level": {"−1.5 to 0 eV": 0.32, "−0.3 to 0 eV": 0.3, "0 to 0.3 eV": 0.4, "0 to 1.5 eV": 0.41}, "shares_at_the_fermi_level_percent": {"Ge 4p": 26, "Sn 5p": 23, "Pt 5d": 23, "Sn 5s": 12, "Ge 4s": 10, "the rest": 6}, "states_at_the_fermi_level_per_eV_per_atom_of_its_element": {"Pt 5d": 0.23, "Sn 5s": 0.12, "Sn 5p": 0.23, "Ge 4s": 0.094, "Ge 4p": 0.26}}, "ground_state": {"method": "r²SCAN", "program": "our DFT code", "energy_above_hull_meV_per_atom": 81, "magnetic_order": "none"}, "notes_on_the_results": {"notes": ["Within 1.5 eV of the Fermi level the density of states, per eV and atom and averaged over about 0.1 eV, is highest (0.56) at +0.40 eV. It stays above half of that from −0.47 to +1.23 eV. Within 1.5 eV of the Fermi level it is lowest (0.16) at the upper end of that range."]}, "run_times": {"this_property": ["Our DFT code, r²SCAN single point with density of states (3 atoms, 10×10×10 k-mesh, 18×18×18 k-mesh for the density of states): 11 s on 4 vCPUs (AMD EPYC)."]}}